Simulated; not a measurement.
{"formula": "NiCr3(PO4)6", "space_group": "P1", "property": "orbital make-up of the electronic states", "method": {"name": "r²SCAN+U (U = 2.4 eV on Ni and 1 eV on Cr), with Löwdin's projections of the states", "program": "our DFT code", "known_error": "In our tests on eleven compounds of Cr to Ni, VASP's U, which acts on other orbitals than our DFT code's, gave the d states 1 to 9 points more of the valence edge, in one made the lowest empty state another band's, and moved the d states' centre up by up to 0.4 eV and the anion's p down by up to 0.6 in the five where those were compared, while another choice of orbitals often changes a share by 10 to 60% of itself."}, "notes": ["Our DFT code projects the states on free atoms' orbitals, made orthogonal by Löwdin's method, and our own script averages over energy, so counts and shares are approximate.", "A shell's centre is the mean energy of the middle 80% of its filled states, over all its element's atoms, and its marks are the means around their 10% and 90% points. Its count includes its share of the bonds, so a formally empty shell has one too.", "What a shell has below the lowest energy that is counted, as in the 2s bands of N, O and F, is left out, so its count can be short.", "Energies are from the Fermi level, and states are counted down to −12 eV. A shell may have gaps between its marks, so its centre is a mean and needn't be a level. Weight in a distant band can pull a mark far out, and the centre too.", "The U lowers the filled states of the shell that it acts on and raises the empty ones, so these figures depend on its size.", "Densities of states are of both spins, and are converged to about 5%, except beside narrow peaks and in dips. Those at the Fermi level are averaged over about 0.1 eV, so beside a steep edge they take in its tail.", "The rest of the states lies in shells that aren't named, such as most elements' outer s, or in no orbital, as between the atoms. Most metals' empty p shells aren't projected on, so their neighbours' counts and shares take in part of that weight.", "The remaining notes are on the crystal's structure and ground state.", "r²SCAN+U can choose the wrong magnetic order, or give one to a crystal that really has none.", "With a U, an order of the d orbitals can distort a crystal far more than it really does."], "caution": "The crystal's structure or ground state is in some doubt; see the notes after the results.", "structure": {"cell": {"a": 8.146, "b": 8.156, "c": 8.529, "alpha": 61.63, "beta": 61.58, "gamma": 60.09}, "sites": [["Ni", "1a", 0, 0, 0], ["Cr", "1a", 0.2194, 0.2121, 0.3529], ["Cr", "1a", 0.4905, 0.494, 0.5196], ["Cr", "1a", 0.7118, 0.7061, 0.874], ["P", "1a", 0.1051, 0.8209, 0.6929], ["P", "1a", 0.3216, 0.6056, 0.1839], ["P", "1a", 0.382, 0.1021, 0.6925], ["P", "1a", 0.6077, 0.8856, 0.1866], ["P", "1a", 0.8233, 0.3785, 0.6916], ["P", "1a", 0.8872, 0.3214, 0.1851], ["O", "1a", 0.0927, 0.2423, 0.2111], ["O", "1a", 0.1348, 0.8279, 0.8531], ["O", "1a", 0.1643, 0.9751, 0.5067], ["O", "1a", 0.1754, 0.8172, 0.1534], ["O", "1a", 0.1801, 0.1401, 0.8464], ["O", "1a", 0.2471, 0.4574, 0.2015], ["O", "1a", 0.2515, 0.6138, 0.6732], ["O", "1a", 0.3521, 0.1598, 0.5041], ["O", "1a", 0.3548, 0.5401, 0.3715], ["O", "1a", 0.4597, 0.0951, 0.1979], ["O", "1a", 0.4625, 0.2477, 0.6721], ["O", "1a", 0.5273, 0.5762, 0.032], ["O", "1a", 0.5326, 0.8922, 0.7279], ["O", "1a", 0.5398, 0.733, 0.3732], ["O", "1a", 0.5844, 0.8659, 0.0282], ["O", "1a", 0.6173, 0.4576, 0.6722], ["O", "1a", 0.7296, 0.3592, 0.369], ["O", "1a", 0.8166, 0.856, 0.1611], ["O", "1a", 0.8269, 0.1823, 0.853], ["O", "1a", 0.8398, 0.532, 0.7331], ["O", "1a", 0.8593, 0.1666, 0.1596], ["O", "1a", 0.8813, 0.5173, 0.0259], ["O", "1a", 0.8951, 0.8394, 0.7269], ["O", "1a", 0.9823, 0.3536, 0.5059]], "relaxed_in": "r²SCAN+U (U = 2.4 eV on Ni and 1 eV on Cr)", "starting_structure": "a calculated one from the Alexandria database"}, "values": {"filled_shells": {"Ni 3d": {"electrons_per_atom": 8.0, "centre_eV": -3.53, "lower_mark_eV": -5.9, "upper_mark_eV": -1.2}, "Cr 3d": {"electrons_per_atom": 3.9, "centre_eV": -3.75, "lower_mark_eV": -7.3, "upper_mark_eV": -0.6}, "P 3p": {"electrons_per_atom": 1.0, "centre_eV": -5.39, "lower_mark_eV": -6.9, "upper_mark_eV": -2.2}, "O 2p": {"electrons_per_atom": 4.9, "centre_eV": -3.28, "lower_mark_eV": -7.1, "upper_mark_eV": -0.8}}, "states_at_the_fermi_level_per_eV_per_atom": 0.19, "mean_states_per_eV_per_atom_in_ranges_from_the_fermi_level": {"−1.5 to 0 eV": 0.65, "−0.3 to 0 eV": 0.35, "0 to 0.3 eV": 0.2, "0 to 1.5 eV": 0.14}, "shares_at_the_fermi_level_percent": {"O 2p": 67, "Cr 3d": 27, "Ni 3d": 2, "P 3p": 1, "the rest": 3}, "states_at_the_fermi_level_per_eV_per_atom_of_its_element": {"Ni 3d": 0.13, "Cr 3d": 0.6, "P 3p": 0.008, "O 2p": 0.18}}, "ground_state": {"method": "r²SCAN+U", "program": "our DFT code", "energy_above_hull_meV_per_atom": 123, "magnetic_order": "ferromagnetic"}, "notes_on_the_results": {"notes": ["Within 1.5 eV of the Fermi level the density of states, per eV and atom and averaged over about 0.1 eV, is highest (0.83) at −1.20 eV. Within 1.5 eV of the Fermi level it is lowest (0.000) at the upper end of that range.", "The remaining notes are on the crystal's structure and ground state.", "The crystal's relaxation began in space group R3 with 34 atoms in the primitive cell, and didn't keep that symmetry.", "The electrons with a U may settle in several states, and this is the lowest that a search found in this cell.", "The crystal comes out as a metal with its U, which suits insulators: a U favours moments, and an order of charges or orbitals that would open a gap can be missed."]}, "run_times": {"this_property": ["Our DFT code, r²SCAN+U single point with density of states (34 atoms, 180 k-points, 900-point k-mesh for the density of states, spin-polarised): 16 min on 16 vCPUs (AMD EPYC)."]}}